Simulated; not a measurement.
{"formula": "C34H42Si4", "space_group": "P-1", "property": "orbital make-up of the electronic states", "method": {"name": "r²SCAN+rVV10, with Löwdin's projections of the states", "program": "our DFT code", "known_error": "In our tests on 61 crystals, our DFT code and VASP agreed within 0.05 eV on a centre and 1 point on a share nine times in ten, but another choice of orbitals often changes a share by 10 to 60% of itself, and typically moves a centre by 0.1 eV, or by 0.3 for an early metal's d and 0.7 for a metal's p."}, "notes": ["Our DFT code projects the states on free atoms' orbitals, made orthogonal by Löwdin's method, and our own script averages over energy, so counts and shares are approximate.", "A shell's centre is the mean energy of the middle 80% of its filled states, over all its element's atoms, and its marks are the means around their 10% and 90% points. Its count includes its share of the bonds, so a formally empty shell has one too.", "Energies are from the valence-band top, and states are counted down to −12 eV, or −17 for Si 3p and C 2p. A shell may have gaps between its marks, so its centre is a mean and needn't be a level. Weight in a distant band can pull a mark far out, and the centre too.", "The shares of the highest filled and the lowest empty state are means over any states that are degenerate with them. Those within 0.3 eV can differ, since a flatter band nearby can outweigh that state.", "The rest of the states lies in shells that aren't named, such as most elements' outer s, or in no orbital, as between the atoms."], "caution": "The crystal's structure or ground state is in some doubt; see the notes after the results.", "structure": {"cell": {"a": 5.644, "b": 11.082, "c": 13.824, "alpha": 99.89, "beta": 93.33, "gamma": 103.6}, "sites": [["Si", "2i", 0.1702, 0.1129, 0.2162], ["Si", "2i", 0.1962, 0.696, 0.3873], ["C", "2i", 0.0158, 0.4057, 0.0563], ["C", "2i", 0.0156, 0.3258, 0.7234], ["C", "2i", 0.0048, 0.7007, 0.4932], ["C", "2i", 0.0389, 0.311, 0.1099], ["C", "2i", 0.0878, 0.9742, 0.7244], ["C", "2i", 0.0732, 0.2298, 0.1546], ["C", "2i", 0.1965, 0.6096, 0.0085], ["C", "2i", 0.182, 0.341, 0.7881], ["C", "2i", 0.2124, 0.515, 0.0656], ["C", "2i", 0.2696, -0.0019, 0.1214], ["C", "2i", 0.3413, 0.5604, 0.3825], ["C", "2i", 0.3978, 0.7167, 0.0182], ["C", "2i", 0.3856, 0.3594, 0.8584], ["C", "2i", 0.3998, 0.2674, 0.9176], ["C", "2i", 0.4242, 0.5332, 0.1309], ["C", "2i", 0.4322, 0.201, 0.3102], ["C", "2i", 0.4334, 0.8476, 0.3973], ["H", "2i", -0.0827, 0.7794, 0.4986], ["H", "2i", 0.0417, 0.057, 0.7028], ["H", "2i", 0.1396, 0.3866, 0.5165], ["H", "2i", 0.127, 0.9152, 0.6587], ["H", "2i", 0.1323, 0.9589, 0.0577], ["H", "2i", 0.2105, 0.4704, 0.3517], ["H", "2i", 0.1159, 0.7105, 0.5628], ["H", "2i", 0.2558, 0.0079, 0.7749], ["H", "2i", 0.2466, 0.1855, 0.9113], ["H", "2i", 0.2987, 0.9187, 0.1538], ["H", "2i", 0.4977, 0.5708, 0.3391], ["H", "2i", 0.4079, 0.5572, 0.4577], ["H", "2i", 0.387, 0.7864, 0.9731], ["H", "2i", 0.3798, 0.2738, 0.3624], ["H", "2i", 0.4412, 0.0416, 0.0943], ["H", "2i", 0.3505, 0.9278, 0.4008], ["H", "2i", 0.436, 0.4615, 0.1739], ["H", "2i", 0.4389, 0.1346, 0.5363], ["H", "2i", 0.4113, 0.7533, 0.7249], ["H", "2i", 0.492, 0.1361, 0.3518], ["H", "2i", 0.5395, 0.8445, 0.3337]], "relaxed_in": "r²SCAN+rVV10", "starting_structure": "a measured one from the Crystallography Open Database"}, "values": {"filled_shells": {"Si 3p": {"electrons_per_atom": 1.9, "centre_eV": -5.52, "lower_mark_eV": null, "upper_mark_eV": -2.6}, "C 2p": {"electrons_per_atom": 3.3, "centre_eV": -4.96, "lower_mark_eV": -10.5, "upper_mark_eV": -1.8}, "H 1s": {"electrons_per_atom": 0.6, "centre_eV": -5.12, "lower_mark_eV": -6.9, "upper_mark_eV": -3.5}}, "shares_within_0.3_eV_of_the_valence_band_top_percent": {"C 2p": 98, "the rest": 2}, "shares_within_0.3_eV_of_the_conduction_band_bottom_percent": {"C 2p": 96, "Si 3p": 1, "the rest": 3}, "shares_of_the_highest_filled_state_percent": {"C 2p": 98, "H 1s": 1, "the rest": 2}, "shares_of_the_lowest_empty_state_percent": {"C 2p": 95, "Si 3p": 1, "H 1s": 1, "the rest": 3}}, "ground_state": {"method": "r²SCAN+rVV10", "program": "our DFT code", "energy_above_hull_meV_per_atom": 175, "magnetic_order": "none"}, "notes_on_the_results": {"notes": ["Part of Si 3p lies far down, among the s bands, which pull its lower mark down to −12.8 eV, so that isn't given as a value.", "The remaining notes are on the crystal's structure and ground state.", "The crystal's relaxation moved far from the starting structure.", "Its volume ends 10% smaller and its cell's a ends 7% shorter than in the measured structure from which it began. The calculation leaves out thermal and zero-point expansion.", "In our tests on crystals of molecules, so narrow a gap in r²SCAN+rVV10 was typically 25 to 40% narrower than HSE06's, which may itself be too narrow."]}, "run_times": {"this_property": ["Our DFT code, r²SCAN+rVV10 single point with density of states (80 atoms, 45 k-points, 240-point k-mesh for the density of states): 4.2 min on 16 vCPUs (Intel Xeon)."]}}